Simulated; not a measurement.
{"formula": "FePd6Zn5", "space_group": "C2/m", "property": "electric field gradients and quadrupole couplings", "method": {"name": "r²SCAN", "program": "our DFT code", "known_error": "In our tests on 74 crystals, none a known magnet or with a U, 83 quadrupole couplings lay typically 10% from the measured ones, but small ones can be far off, and in four salts with nearly degenerate d orbitals Fe's Mössbauer splittings were mostly 1.6 to 3 times too large."}, "notes": ["The gradients are for atoms at rest. Vzz is the tensor's principal value of largest size. A coupling is the size of eQVzz/h, for the isotope's tabulated quadrupole moment Q (Stone, IAEA, INDC(NDS)-0833, 2021). A site's number counts its element's sites in the structure's order.", "The remaining notes are on the crystal's structure and ground state.", "r²SCAN puts the magnetic metals Cr, Fe and Co too low in energy beside many of their compounds, so one that has been made can seem unstable, most of all where that element is among its competing phases.", "r²SCAN can give a metal moments that are too large, or that the real one lacks, and can choose the wrong order."], "caution": "Some of these results are doubtful; see the notes after them.", "structure": {"cell": {"a": 13.353, "b": 5.757, "c": 4.424, "beta": 100.55}, "sites": [["Fe", "2a", 0, 0, 0], ["Pd", "4h", 0, 0.2496, 0.5], ["Pd", "8j", 0.1669, 0.2501, 0.1654], ["Zn", "2b", 0, 0.5, 0], ["Zn", "4i", 0.1647, 0, 0.6645], ["Zn", "4i", 0.333, 0, 0.3349]], "relaxed_in": "r²SCAN", "starting_structure": "a calculated one from the Alexandria database"}, "values": {"sites": {"Fe": {"Vzz_1e21_V_per_m2": -2.89, "asymmetry": 0.69}, "Pd1": {"Vzz_1e21_V_per_m2": 4.0, "asymmetry": 0.38, "isotope": "105Pd", "quadrupole_coupling_size_MHz": 63.9, "highest_NQR_line_MHz": 18.6}, "Pd2": {"Vzz_1e21_V_per_m2": 4.27, "asymmetry": 0.09, "isotope": "105Pd", "quadrupole_coupling_size_MHz": 68.1, "highest_NQR_line_MHz": 20.4}, "Zn1": {"Vzz_1e21_V_per_m2": -1.33, "asymmetry": 0.77, "Vzz_axis": "at 48° to its shortest bond (to Pd)", "isotope": "67Zn", "quadrupole_coupling_size_MHz": 3.93, "highest_NQR_line_MHz": 1.08}, "Zn2": {"Vzz_1e21_V_per_m2": -1.84, "asymmetry": 0.25, "Vzz_axis": "at 51° to its shortest bond (to Pd)", "isotope": "67Zn", "quadrupole_coupling_size_MHz": 5.43, "highest_NQR_line_MHz": 1.61}, "Zn3": {"Vzz_1e21_V_per_m2": -1.73, "asymmetry": 0.1, "Vzz_axis": "at 49° to its shortest bond (to Pd)", "isotope": "67Zn", "quadrupole_coupling_size_MHz": 5.11, "highest_NQR_line_MHz": 1.53}}}, "ground_state": {"method": "r²SCAN", "program": "our DFT code", "energy_above_hull_meV_per_atom": 14, "magnetic_order": "antiferromagnetic"}, "notes_on_the_results": {"notes": ["The gradient at Pd1 and Pd2 is what is left of large parts that cancel. In our repeats of gradients over 0.3 × 10²¹ V/m² that passed our other checks, our DFT code's and VASP's sizes differed by over a quarter at 3 of 36 sites of Pd and 12 of 55 of Pt.", "At Fe, Pd1 and Pd2, a coarser mesh of k-points may change the gradient by up to a quarter, or by 0.04 × 10²¹ V/m² where it is small.", "The gradients are those of the magnetic state, whose order, uneven filling of the orbitals or slight distortion can give a site a gradient or an asymmetry that the structure's symmetry forbids. Where it makes a site's atoms differ, the largest is given. Vzz runs from +3.99 to +4.27 at Pd2. An NQR line leaves out the hyperfine field of that order, which would split it."]}, "run_times": {"this_property": ["Our DFT code, r²SCAN single point with electric field gradients (24 atoms, 640 k-points, spin-polarised): 4.0 min on 32 vCPUs (Intel Xeon).", "Our DFT code, r²SCAN single point with electric field gradients (24 atoms, 288 k-points, spin-polarised): 3.9 min on 16 vCPUs (Intel Xeon).", "Together these used 3.2 vCPU-hours."]}}